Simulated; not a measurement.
{"formula": "Rb2TiIBr5", "space_group": "I4mm", "property": "band gap", "method": {"name": "HSE06, without phonons or spin–orbit coupling, but for the values that name the coupling", "program": "dft", "known_error": "We have no test on such crystals, and in our tests on other compounds of early transition metals HSE06 was usually wider than the measured gap, mostly an edge of absorption, by 0.4 to 1.0 eV."}, "notes": ["The change that spin–orbit coupling makes to the gap is from HSE06 made self-consistent with it.", "Coordinates of k are in the reciprocal axes of the conventional cell."], "structure": {"cell": {"a": 7.431, "c": 10.72}, "sites": [["Rb", "4b", 0, 0.5, 0], ["Ti", "2a", 0, 0, 0.2444], ["I", "2a", 0, 0, 0.5048], ["Br", "2a", 0, 0, 0.0104], ["Br", "8c", 0.2382, 0.2382, 0.2516]], "relaxed_in": "r²SCAN+rVV10", "starting_structure": "a calculated one from the Alexandria database"}, "values": {"band_gap_eV": 2.13, "gap_type": "indirect, but nearly direct", "valence_top_at": "Γ", "conduction_bottom_at": "zone-boundary point k = (0.5, 0.5, 0)", "least_direct_gap_eV": 2.16, "least_direct_gap_at": "Γ", "band_gap_with_spin_orbit_eV": 1.9, "least_direct_gap_with_spin_orbit_eV": 1.92}, "ground_state": {"method": "r²SCAN+rVV10", "program": "dft", "energy_above_hull_meV_per_atom": 6, "band_gap_eV": 1.3, "band_gap_with_spin_orbit_eV": 1.09, "magnetic_order": "none"}, "run_times": {"this_property": ["HSE06 single point with band energies (9 atoms, 75 k-points, bands at 5 k-points): 37 s on 16 vCPUs (Intel Xeon).", "HSE06 single point (9 atoms, 16 k-points): 6 s on 16 vCPUs (Intel Xeon).", "HSE06+SOC single point (9 atoms, 16 k-points): 31 s on 16 vCPUs (Intel Xeon).", "Together these used 20 vCPU-minutes."]}}